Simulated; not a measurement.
{"film": "IrAl", "face": "IrAl(110)", "precursor": "IrCp(CO)2", "co_reactants": ["Al(N(CH3)2)3", "H2"], "abbreviations": {"CpH": "cyclopentadiene, C5H6", "Cp": "cyclopentadienyl, C5H5"}, "about": "A calculated cycle of thermal atomic layer deposition (ALD), in growth on one face of the film itself, so it says nothing of nucleation on another material. Its values are calculated, and use a measurement only where they say so. The precursor and the process may never have been tried, and volatility wasn't calculated. * marks an adsorbed species, (g) a gas and (s) a solid. Formulas show which atoms are joined, and no multiple bonds.", "caveat": "In rev-vdW-DF2's tests of this slab with Cl, CO and an adatom, a finer k-mesh than the energies' moved an energy of adsorption by up to 0.04 eV (2.2%), a wider cell (where the site was the same) by 0.02 eV (1.0%), and more held layers by 0.08 eV (4.1%), where the percentages are of those energies' mean size.", "series": ["Thermal ALD on IrAl(110) with Al(N(CH3)2)3 and then H2, in which the metal's precursor changes", "Thermal ALD on IrAl(110) from IrCp(CO)2, in which the co-reactant changes", "Thermal ALD from IrCp(CO)2 and Al(N(CH3)2)3 and then H2, in which the film or its face changes"], "conditions": "IrCp(CO)2 at 10 Pa for 2 s, then Al(N(CH3)2)3 at 100 Pa for 10 s, then H2 at 100 Pa for 10 s, each followed by 5 s in vacuum. Single Al(N(CH3)2)3 units are in equilibrium with larger molecules, which are taken to land as such units with no barrier.", "method": {"slab": "The slab was cut from the crystal at rev-vdW-DF2's lattice (a = 3.006 Å), and is 6.5 Å thick, with its lowest 50% of atoms held and Al and Ir outermost. In rev-vdW-DF2 it had the lowest surface energy, by only 1 to 3%, of 8 endings of 5 low-index faces that aren't polar, each in its smallest cell, at chemical potentials midway between those of the film's equilibria with its two neighbouring solids.", "dft": "Plane-wave PAW DFT in our DFT code. Each adsorbed fragment and each step was calculated alone on a slab about 11 to 14 Å wide. Learned potentials proposed poses and paths, and rev-vdW-DF2 gave the structures and the adsorbates' harmonic vibrations. r²SCAN+rVV10, optB88-vdW and RPBE are single points on those. optB88-vdW is close kin to rev-vdW-DF2, so their agreement shows little. RPBE has no dispersion, and can leave a molecule unbound on those structures, which acts as a false barrier to its landing, so its kinetics means little for bulky precursors.", "network": "The steps were listed by rule: the loss of each ligand, the scissions of small fragments, chosen transfers of H and of ligands, and the ways to volatile products. A step outside that list may be faster. A metal complex or silane that any of our cycles doses is taken only in the pose in which it lands, even where a step makes it on the face. Some have a form that is lower by 0.2 to about 2 eV, so such a step can be far too slow. A larger ligand breaks down only by the one or two routes that a rough search with the learned potential PET-MAD found easiest, and takes H in one order. That choice matters: for one Ru precursor, adding other cycles' carbon fragments cut the growth 7 to 600 times, and the precursor's own deposition thousands of times. The co-reactant by itself runs on all this cycle's steps, which depend on the precursor's ligands, so its own deposit, and whether growth counts as self-limited, can differ greatly between cycles on one face.", "rates": "Harmonic transition-state theory, on the adsorbates' own modes less a saddle's lowest, with those under 50 cm⁻¹ raised to that, and ideal gases with their full entropy. There's no tunnelling, and equivalent paths count once. Diffusion and a molecule's landing in its adsorbed state are assumed to have no barrier. An atom joins or leaves a solid, with no barrier, as a bare adatom. On a flat face a lone one usually lies well above the solid, so the last ligand may leave more easily at a real step or island. A metal atom can also do so with one of the face's O, as at a kink, and in a further run with one halogen. Either can give etching, which may or may not be real. Where DFT's layers of a compound film's own elements, or of Al or Zn, gather into islands, atoms also pass straight between those and the solids, which can speed etching as well as growth, though a step's values are a lone adatom's. Other atoms first have to leave theirs.", "simulation": "Our own mean-field rate equations, with 15 sites a nm² and nothing fitted to measurements, ran from the clean face for up to 100 cycles. Residues can go on building up for thousands, so even a growth that isn't marked as still changing may later fall, or stop. By-products never return, one with a metal, Si or B but no C or H leaves no faster than its vapour pressure in that functional allows (where it isn't also a reactant, and the calculated solids and 100 Pa of O2 can make it up; RPBE's is often many powers of ten above the others', and can give false etching), and the face keeps its structure. In a cycle, residues stay on top and block the face, and a solid that their chemical potentials favour is only noted. The precursor was also run by itself, on the steps that all its cycles on this face share, and once more with its metal's carbides, nitrides, oxides and phosphides free to grow and one atomic layer of the film within reach. Any carbon of its own can also become graphite, with no barrier, in a third such run, and in no other. In those three its own O, and its N except on a nitride, are crowded as its other fragments are. No other solid has a surface of its own, so the model can miss the growth of an oxide that ends a real window. The cycles ended sooner only where they repeated exactly, or were very slow to integrate. Any others are marked as still changing if their deposit varied by over 5% plus 0.005 atoms a nm² in the last 30, unless they swing. A swing's mean can depend on the time steps. The metal and each calculated compound of the film's two elements can grow, with no barrier to nucleation or to mixing, though a bare metal atom reaches a compound only through its pure solid, and one atomic layer of the earlier film can react in each cycle, or in the whole of a reactant's run by itself. Many windows rest on that depth. Bare foreign adatoms that are under 1e-20 a site name no solid, unless the face also holds islands of them, or bare carbon chains.", "crowding": "A fragment's binding weakens as in DFT's layers of it, or of one with the same two or more atoms other than H, and steeply beyond the densest, which a small cell can make too sharp for a large ligand. Any other, and NH3, is raised by the layer's spreading pressure times its van der Waals footprint, and if it's volatile by at most its binding. Any attraction in DFT's layers is left out, unless single atoms gather into islands. A gas with a calculated vapour pressure counts as volatile above 1e-4 Pa, a sharp switch that can itself start or stop the growth. Only this cycle's own layers lend their curves, so another cycle on this face may crowd the same fragment differently. A molecule that may lie on top of the layer takes almost no room, so one that evaporates slowly can pile up past a layer. A metal complex's saddle is raised as its reactants are, and any other by the mean of its two sides. There are no hydrogen bonds between unlike species, so NH3 and H2O are hindered too much. In 5678 of our rev-vdW-DF2 calculations of a fragment or a saddle in a layer of another, made after this rule was chosen, the mean rise was 0.52 eV, and 0.80 eV by this rule, whose mean error was 0.50 eV (77% of the rises' mean size). 40% of those layers were of O, CO, Cl or F, and 75% on pure metals. A full layer can jam, since a step's products need their whole size in it, which can give a false lack of growth. Growth can be very sensitive to those sizes: making one residue 7% smaller cut one cycle's a hundredfold, and giving fragments that differ only in H their own sizes, in place of one, moved some onsets by over 200 K, in several functionals alike. The model also assumes that H crowds only H, that bare metal atoms crowd only each other, that a co-reactant's own O, N, halogen, Si, B, Al or Zn species crowd only each other (but for O beside a halide or oxide precursor), and that all the rest crowd each other. In DFT's layers those groups do crowd each other. The assumption stands in for a real layer's defects and for reactions on top of it, so the groups' amounts can add up to more than a real face holds. One further run has a single group. Where a layer was calculated in two cells, and its lone fragment binds more strongly in the wider one than in the narrower, that gain is left out, as is any smaller repulsion."}, "checks_against_measurements": ["This model missed our pass mark against published processes (70% of each outcome right, and temperatures within 50 K, better than guessing their median and 75% in order). So did an earlier version, whose cases guided its changes. It ran at its own doses, on flat faces, and is fitted to no case, but wasn't built blind to any. Growth counted, self-limited or not, at any temperature that the paper tried, unless one foreign solid stayed favoured. The figures are rev-vdW-DF2's. Its new cases are too few for a pass. Of 6 processes that grew the metal, it grew it in 3, but all of those are just old cases with one more dose. In 6 that grew an oxide or a nitride, it grew no metal, but nothing else either. For 7 precursors, its temperatures of decomposition were a mean 219 K from the published ones (42% of the absolute temperature; +162 K with its sign), or 120 K (23%; +40 K) if their carbon can become graphite, against 85 K for guessing their median. Many of the published ones are only upper bounds, and one is disputed. On the old cases, which are no test of the changes, it grew the metal in 19 of the 24 that did (RPBE in 4, and rev-vdW-DF2 in 2 if every adsorbate crowds every other), and wrongly in 3 of the 11 that didn't. It was off by 78 K (16%; +58 K) in 18 lowest reported temperatures of growth, against 47 K for guessing, and by 267 K (50%; +255 K) in 8 of decomposition, or 126 K (24%; +37 K) with graphite, against 86 K. Temperatures outside 50 to 650 °C count as those ends, and without graphite 9 of the 15 precursors didn't decompose below 650 °C. Most of the processes that grew the metal burn the ligands of Ru, Rh or Ir, and none confirms the model's growth from a chloride, or of a silicide or an aluminide.", "Against the tabulated enthalpies of 26 whole reactions of 12 precursors (halides, carbonyls and RuO₄), for each molecule of precursor, the mean absolute error was 1.57 eV (47% of the mean size) in rev-vdW-DF2, 1.59 (47%) in r²SCAN+rVV10, 1.94 (57%) in optB88-vdW and 1.76 (52%) in RPBE. Every one was too far uphill in every method, so the methods' spread doesn't show this error. VASP repeated three of them in all but RPBE, and was a further 0.05 to 0.36 eV uphill (2% to 13% of the error). In rev-vdW-DF2, 93 differences between them of over 0.3 eV (5.1 on average) were 15% off, and 95% had the right sign. So rev-vdW-DF2 missed our pass mark (0.5 eV and 15%). For 3 that burn two precursors' ligands, the mean absolute error was 5.53 eV (8.9% of the mean size) in rev-vdW-DF2, 4.46 (7.1%) in r²SCAN+rVV10, 5.67 (9.1%) in optB88-vdW and 4.88 (7.8%) in RPBE. So rev-vdW-DF2 missed our pass mark (the same).", "Against 15 barriers of small molecules on Ru, Rh, Ir and NiAl, derived from measurements (three are those of functionals that match molecular beams, one of them RPBE), the mean absolute error was 0.41 eV (46% of the mean size) in rev-vdW-DF2, 0.50 (55%) in r²SCAN+rVV10, 0.35 (39%) in optB88-vdW and 0.16 (18%) in RPBE. On average rev-vdW-DF2 put the 7 from the gas 0.56 eV (77%) too low, the 5 splittings on the surface 0.29 eV (31%) too low and the 3 recombinations 0.28 eV (22%) too high. In rev-vdW-DF2, 29 differences between them of over 0.2 eV (0.87 on average) were 58% off, and 86% had the right sign. So rev-vdW-DF2 missed our pass mark (0.2 eV and 25%, with differences under 50% off and 85% right in sign). RPBE met it. Trends between faces are barely tested. No measured case had a halogen, a precursor or a large ligand, or was on Mo or a silicide.", "Against 9 binding energies of H, O and small molecules on Ru, Rh and Ir, derived from measurements, the mean absolute error was 0.33 eV (29% of the mean size) in rev-vdW-DF2, 0.49 (43%) in r²SCAN+rVV10, 0.33 (29%) in optB88-vdW and 0.29 (25%) in RPBE. In rev-vdW-DF2, all of them were too strong. RPBE's error is mostly that of NH₃ and two alkanes, which it binds too weakly or not at all. In rev-vdW-DF2, 7 differences between them of over 0.2 eV (0.61 on average) were 25% off, and 100% had the right sign. So rev-vdW-DF2 missed our pass mark (0.2 eV and 25%, with differences under 50% off and 85% right in sign). Trends between faces are barely tested. No measured case had a halogen, a precursor or a large ligand, or was on Mo or a compound."], "this_network": {"fragments": 109, "steps": {"with a saddle": 161, "with an estimated top": 4}, "layers": 21}, "how_steps_are_given": "Each functional's list is the reaction energy and the barrier (electronic, in eV), and log10 of the rate constant per second at 200, 300 and 400 °C. All are for the bare face, and count from reactants that lie apart, so crowding changes them. A rate is the constant times each reactant's coverage, and a landing's is for one site at its dose's pressure. The bonds and the prefactor are rev-vdW-DF2's, and the prefactor goes with the electronic barrier at 300 °C. The lists of fastest steps rank only scissions, chosen transfers and desorption, and not additions or most other reverse steps, which may be faster.", "cycle": {"simulation": "rev-vdW-DF2's at 325 °C", "outcome": "self-limited growth", "its last cycle's balance for each Ir atom, to two figures, without traces but with side reactions, which an endless supply of gas can make huge": "0.59 [Al(N(CH3)2)3]2(g) + IrCp(CO)2(g) → IrAl(s) + 0.22 Al(N(CH3)2)2Cp(g) + 0.77 CpH(g) + 2.5 CH3NCH2(g) + 0.68 HCN(g) + 2 CO(g) + 1.2 H2(g) + 0.71 CH4(g)", "route": "One closed route along that cycle's net flows, for one unit of IrAl. Others run beside it, so its net reaction needn't be the balance. On balance this route takes up no H2.", "net": {"reaction": "1/2 [Al(N(CH3)2)3]2(g) + IrCp(CO)2(g) → IrAl(s) + CpH(g) + 3 CH3NCH2(g) + 2 CO(g) + H2(g)", "electronic energy, and free energy at 200, 300 and 400 °C with each gas at 1 bar, in eV": {"rev-vdW-DF2": [4.61, -0.04, -0.88, -1.72], "r²SCAN+rVV10": [5.05, 0.4, -0.44, -1.28], "optB88-vdW": [4.75, 0.1, -0.74, -1.58], "RPBE": [3.33, -1.32, -2.16, -3.0]}, "agreement": "The functionals agree on the sign at 300 °C, where they differ by up to 1.72 eV, or 163% of its mean size.", "by_other_methods": {"about": "Enthalpy at 298 K, partly from measurement. The gases and the solid's free atoms are in each method, in Gaussians, with rev-vdW-DF2's vibrations. The atoms condense by their elements' measured enthalpies of sublimation (CRC Handbook, 2000), and a compound forms from its elements in rev-vdW-DF2. It has no spin–orbit coupling, whose lowering of a heavy atom would put deposition further downhill. No rate or simulation uses it. Against the tabulated enthalpies of 12 reductions of gaseous halides and oxides by H₂, the mean absolute error was 0.46 eV (20% of the mean size) in ωB97M-V, 0.55 (23%) in ωB97M(2) and 0.35 (15%) in CCSD(T). So ωB97M-V missed our pass mark (0.5 eV and 15%). On the 26 reactions by which the slabs' methods were checked, the mean absolute error was 0.72 eV (21% of the mean size) in ωB97M-V, 0.85 (25%) in ωB97M(2) and 0.32 (9.4%) in CCSD(T). On the 3 that burn ligands, the mean absolute error was 1.68 eV (2.7% of the mean size) in ωB97M-V, 1.68 (2.7%) in ωB97M(2) and 0.32 (2.1%) in CCSD(T) (on the 1 that gave a value). No scored case had Rh or Ir.", "enthalpy_at_25_°C_eV": {"ωB97M-V": 4.19, "ωB97M(2)": 4.96}}}, "doses": [{"dose": "IrCp(CO)2", "sum": "IrCp(CO)2(g) → Ir(s) + CCHCHCHC* + 2 CO(g) + H2(g)", "steps": [{"step": "IrCp(CO)2(g) → IrCp(CO)2*", "rev-vdW-DF2": [-2.86, 0.0, 3.7, 3.6, 3.6], "r²SCAN+rVV10": [-3.29, 0.0, 3.7, 3.6, 3.6], "optB88-vdW": [-2.76, 0.0, 3.7, 3.6, 3.6], "RPBE": [-1.23, 0.0, 3.7, 3.6, 3.6]}, {"step": "IrCp(CO)2* → IrCp(CO)* + CO*", "rev-vdW-DF2": [-0.61, 0.27, 9.9, 10.4, 10.8], "r²SCAN+rVV10": [-0.66, 0.23, 10.3, 10.7, 11.0], "optB88-vdW": [-0.64, 0.23, 10.3, 10.7, 11.0], "RPBE": [-0.72, 0.19, 10.7, 11.1, 11.4], "bonds_at_the_saddle": "Ir–C 3.10 Å", "log10_prefactor": 12.7}, {"step": "IrCp(CO)* → Ir(Cp)* + CO*", "rev-vdW-DF2": [-0.34, 0.12, 11.3, 11.5, 11.7], "r²SCAN+rVV10": [-0.4, 0.07, 11.7, 11.9, 12.0], "optB88-vdW": [-0.34, 0.12, 11.2, 11.5, 11.6], "RPBE": [-0.52, 0.08, 11.7, 11.9, 12.0], "bonds_at_the_saddle": "Ir–C 2.65 Å", "log10_prefactor": 12.5}, {"step": "Ir(Cp)* → Ir(cyclo[CCHCHCHCH])* + H*", "rev-vdW-DF2": [0.19, 1.12, 1.3, 3.1, 4.4], "r²SCAN+rVV10": [0.12, 1.07, 1.8, 3.6, 4.8], "optB88-vdW": [0.33, 1.28, -0.4, 1.7, 3.2], "RPBE": [0.43, 1.35, -1.2, 1.1, 2.7], "bonds_at_the_saddle": "C–H 1.41 Å", "log10_prefactor": 13.0}, {"step": "Ir(cyclo[CCHCHCHCH])* → Ir* + cyclo[CCHCHCHCH]*", "rev-vdW-DF2": [1.21, 1.31, -0.3, 2.1, 3.8], "r²SCAN+rVV10": [1.41, 1.52, -2.5, 0.3, 2.2], "optB88-vdW": [1.07, 1.19, 1.0, 3.2, 4.7], "RPBE": [1.3, 1.43, -1.5, 1.1, 2.9], "bonds_at_the_saddle": "Ir–C 2.63 Å", "log10_prefactor": 13.7}, {"step": "cyclo[CCHCHCHCH]* → cyclo[CCCHCHCH]* + H*", "rev-vdW-DF2": [-0.34, 0.47, 9.2, 9.9, 10.4], "r²SCAN+rVV10": [-0.44, 0.41, 9.9, 10.5, 10.9], "optB88-vdW": [-0.32, 0.5, 8.9, 9.7, 10.2], "RPBE": [-0.32, 0.5, 9.0, 9.7, 10.2], "bonds_at_the_saddle": "C–H 1.43 Å", "log10_prefactor": 14.1}, {"step": "cyclo[CCCHCHCH]* → CCHCHCHC*", "rev-vdW-DF2": [-0.34, 0.81, 4.7, 6.2, 7.2], "r²SCAN+rVV10": [-0.4, 0.86, 4.3, 5.8, 6.9], "optB88-vdW": [-0.27, 0.81, 4.8, 6.2, 7.2], "RPBE": [-0.35, 0.87, 4.1, 5.7, 6.8], "bonds_at_the_saddle": "C–C 2.25 Å", "log10_prefactor": 13.3}, {"step": "CO* → CO(g)", "times": "2", "rev-vdW-DF2": [2.19, 2.19, -6.7, -2.8, -0.1], "r²SCAN+rVV10": [2.42, 2.42, -9.0, -4.7, -1.7], "optB88-vdW": [2.11, 2.11, -5.8, -2.0, 0.6], "RPBE": [1.85, 1.85, -3.1, 0.2, 2.5], "log10_prefactor": 16.5}, {"step": "2 H* → H2*, with no saddle by assumption", "note": "Many starts of H2* fell apart as they relaxed on the learned potential PET-MAD, so the simulation lets it split and rejoin with no saddle, beside any path that has one. DFT didn't test that.", "reaction_energy_eV": {"rev-vdW-DF2": 1.2, "r²SCAN+rVV10": 1.43, "optB88-vdW": 1.09, "RPBE": 1.04}}, {"step": "H2* → H2(g)", "rev-vdW-DF2": [0.04, 0.04, 11.7, 11.6, 11.5], "r²SCAN+rVV10": [0.04, 0.04, 11.7, 11.6, 11.5], "optB88-vdW": [0.06, 0.06, 11.5, 11.5, 11.4], "RPBE": [-0.01, 0.0, 12.2, 12.0, 11.9], "log10_prefactor": 11.9}, {"step": "Ir* → Ir(s)", "reaction_energy_eV": {"rev-vdW-DF2": -1.71, "r²SCAN+rVV10": -1.82, "optB88-vdW": -1.55, "RPBE": -1.53}}]}, {"dose": "Al(N(CH3)2)3", "sum": "1/2 [Al(N(CH3)2)3]2(g) → Al(N(CH3)2)* + 2 CH3NCH2(g) + H2(g)", "steps": [{"step": "[Al(N(CH3)2)3]2(g) → 2 Al(N(CH3)2)3*", "times": "1/2", "rev-vdW-DF2": [-4.04, 0.0, 4.7, 4.6, 4.3], "r²SCAN+rVV10": [-4.25, 0.0, 4.7, 4.6, 4.5], "optB88-vdW": [-4.25, 0.0, 4.7, 4.6, 4.5], "RPBE": [-1.35, 0.0, -0.3, -1.7, -2.7]}, {"step": "Al(N(CH3)2)3* → Al(N(CH3)2)2* + N(CH3)2*", "rev-vdW-DF2": [-0.18, 0.78, 3.8, 5.2, 6.2], "r²SCAN+rVV10": [-0.28, 0.6, 5.7, 6.9, 7.6], "optB88-vdW": [-0.03, 0.97, 1.8, 3.6, 4.9], "RPBE": [-0.06, 0.95, 1.9, 3.7, 5.0], "bonds_at_the_saddle": "Al–N 2.47 Å", "log10_prefactor": 12.1}, {"step": "Al(N(CH3)2)2* → Al(N(CH3)2)* + N(CH3)2*", "rev-vdW-DF2": [0.54, 0.99, 3.8, 5.6, 6.9], "r²SCAN+rVV10": [0.43, 0.93, 4.5, 6.2, 7.3], "optB88-vdW": [0.66, 1.06, 3.1, 5.0, 6.4], "RPBE": [0.31, 0.82, 5.7, 7.1, 8.2], "bonds_at_the_saddle": "Al–N 2.62 Å", "log10_prefactor": 14.3}, {"step": "N(CH3)2* → CH3NCH2* + H*", "times": "2", "rev-vdW-DF2": [-0.54, 0.39, 9.7, 10.3, 10.7], "r²SCAN+rVV10": [-0.62, 0.3, 10.6, 11.0, 11.3], "optB88-vdW": [-0.45, 0.51, 8.4, 9.2, 9.8], "RPBE": [-0.44, 0.48, 8.8, 9.5, 10.0], "bonds_at_the_saddle": "C–H 1.42 Å", "log10_prefactor": 13.7}, {"step": "CH3NCH2* → CH3NCH2(g)", "times": "2", "rev-vdW-DF2": [1.66, 1.66, 1.4, 4.3, 6.3], "r²SCAN+rVV10": [1.86, 1.86, -0.7, 2.5, 4.8], "optB88-vdW": [1.61, 1.61, 1.9, 4.7, 6.7], "RPBE": [0.65, 0.65, 12.2, 13.1, 13.1], "log10_prefactor": 18.9}, {"step": "2 H* → H2*, with no saddle by assumption", "values": "as above"}, {"step": "H2* → H2(g)", "values": "as above"}]}, {"dose": "H2", "sum": "Ir(s) + Al(N(CH3)2)* + CCHCHCHC* + H2(g) → IrAl(s) + CpH(g) + CH3NCH2(g)", "steps": [{"step": "CCHCHCHC* → cyclo[CCCHCHCH]*", "rev-vdW-DF2": [0.34, 1.15, 1.1, 3.2, 4.7], "r²SCAN+rVV10": [0.4, 1.26, 0.0, 2.3, 3.9], "optB88-vdW": [0.27, 1.08, 2.0, 3.9, 5.3], "RPBE": [0.35, 1.22, 0.4, 2.6, 4.2], "bonds_at_the_saddle": "C–C 2.25 Å", "log10_prefactor": 13.4}, {"step": "H2(g) → H2*", "rev-vdW-DF2": [-0.04, 0.0, 5.8, 5.7, 5.7], "r²SCAN+rVV10": [-0.04, 0.0, 5.8, 5.7, 5.7], "optB88-vdW": [-0.06, 0.0, 5.8, 5.7, 5.7], "RPBE": [0.01, 0.01, 5.8, 5.7, 5.7]}, {"step": "H2* → 2 H*, with no saddle by assumption", "note": "Many starts of H2* fell apart as they relaxed on the learned potential PET-MAD, so the simulation lets it split and rejoin with no saddle, beside any path that has one. DFT didn't test that.", "reaction_energy_eV": {"rev-vdW-DF2": -1.2, "r²SCAN+rVV10": -1.43, "optB88-vdW": -1.09, "RPBE": -1.04}}, {"step": "cyclo[CCCHCHCH]* + H* → cyclo[CCHCHCHCH]*", "rev-vdW-DF2": [0.34, 0.81, 3.6, 5.1, 6.2], "r²SCAN+rVV10": [0.44, 0.85, 3.2, 4.8, 5.9], "optB88-vdW": [0.32, 0.82, 3.5, 5.0, 6.1], "RPBE": [0.32, 0.81, 3.6, 5.1, 6.1], "bonds_at_the_saddle": "C–H 1.43 Å", "log10_prefactor": 12.2}, {"step": "cyclo[CCHCHCHCH]* + H* → (Cp)*", "rev-vdW-DF2": [-0.39, 0.52, 7.0, 8.0, 8.7], "r²SCAN+rVV10": [-0.38, 0.54, 6.9, 7.9, 8.5], "optB88-vdW": [-0.37, 0.55, 6.7, 7.7, 8.4], "RPBE": [-0.34, 0.52, 7.0, 8.0, 8.7], "bonds_at_the_saddle": "C–H 1.57 Å", "log10_prefactor": 12.6}, {"step": "Al(N(CH3)2)* + (Cp)* → Al(N(CH3)2)(Cp)*", "rev-vdW-DF2": [-0.06, 0.35, 9.1, 9.7, 10.1], "r²SCAN+rVV10": [-0.18, 0.34, 9.2, 9.8, 10.2], "optB88-vdW": [0.01, 0.36, 8.9, 9.6, 10.0], "RPBE": [0.21, 0.5, 7.5, 8.4, 9.0], "bonds_at_the_saddle": "Al–C 2.85 Å", "log10_prefactor": 12.8}, {"step": "Al(N(CH3)2)(Cp)* → Al(Cp)* + N(CH3)2*", "rev-vdW-DF2": [0.45, 1.18, 0.6, 2.8, 4.5], "r²SCAN+rVV10": [0.54, 1.4, -1.8, 0.9, 2.8], "optB88-vdW": [0.29, 0.93, 3.3, 5.1, 6.4], "RPBE": [0.14, 0.95, 3.0, 4.9, 6.2], "bonds_at_the_saddle": "Al–N 2.85 Å", "log10_prefactor": 13.3}, {"step": "Al(Cp)* → Al* + (Cp)*", "rev-vdW-DF2": [0.46, 1.16, 0.1, 2.2, 3.6], "r²SCAN+rVV10": [0.56, 1.33, -1.6, 0.7, 2.4], "optB88-vdW": [0.6, 1.21, -0.4, 1.7, 3.3], "RPBE": [1.13, 1.74, -6.0, -2.9, -0.7], "bonds_at_the_saddle": "Al–C 3.20 Å", "log10_prefactor": 12.4}, {"step": "N(CH3)2* → CH3NCH2* + H*", "values": "as above"}, {"step": "(Cp)* + H* → CpH*", "rev-vdW-DF2": [-0.18, 0.85, 3.1, 4.7, 5.7], "r²SCAN+rVV10": [-0.25, 0.82, 3.5, 4.9, 5.9], "optB88-vdW": [-0.14, 0.95, 2.1, 3.8, 4.9], "RPBE": [-0.18, 0.94, 2.1, 3.8, 5.0], "bonds_at_the_saddle": "C–H 1.58 Å", "log10_prefactor": 12.1}, {"step": "CpH* → CpH(g)", "rev-vdW-DF2": [2.08, 2.08, -2.9, 0.8, 3.4], "r²SCAN+rVV10": [2.45, 2.45, -6.8, -2.4, 0.6], "optB88-vdW": [1.87, 1.87, -0.6, 2.7, 5.0], "RPBE": [0.84, 0.84, 10.4, 11.8, 12.7], "log10_prefactor": 19.1}, {"step": "CH3NCH2* → CH3NCH2(g)", "values": "as above"}, {"step": "Ir(s) + Al* → IrAl(s)", "reaction_energy_eV": {"rev-vdW-DF2": -0.97, "r²SCAN+rVV10": -1.13, "optB88-vdW": -0.99, "RPBE": -1.17}}]}]}, "competing_reactions": {"fastest_steps_of_each_reactant_and_ligand": {"IrCp(CO)2*": [{"step": "IrCp(CO)2* → IrCp(CO)* + CO*", "values": "as above"}, {"step": "IrCp(CO)2* → Ir(CO)2* + (Cp)*", "note": "Its top is the highest of several saddles.", "rev-vdW-DF2": [-0.11, 0.52, 8.4, 9.2, 9.8], "r²SCAN+rVV10": [-0.05, 0.61, 7.5, 8.5, 9.2], "optB88-vdW": [-0.17, 0.45, 9.1, 9.8, 10.4], "RPBE": [-0.08, 0.89, 4.4, 6.0, 7.1], "bonds_at_the_saddle": "Ir–C 2.75 Å", "log10_prefactor": 13.8}, {"step": "IrCp(CO)2* → Ir(cyclo[CCHCHCHCH])(CO)2* + H*", "rev-vdW-DF2": [-0.27, 0.68, 6.7, 7.7, 8.4], "r²SCAN+rVV10": [-0.24, 0.62, 7.3, 8.2, 8.9], "optB88-vdW": [-0.22, 0.8, 5.5, 6.7, 7.6], "RPBE": [-0.03, 0.9, 4.3, 5.7, 6.8], "bonds_at_the_saddle": "C–H 1.33 Å", "log10_prefactor": 13.7}, {"step": "IrCp(CO)2* → IrCp(CO)2(g)", "rev-vdW-DF2": [2.86, 2.86, -11.2, -6.0, -2.4], "r²SCAN+rVV10": [3.29, 3.29, -15.7, -9.7, -5.5], "optB88-vdW": [2.76, 2.76, -10.0, -5.0, -1.6], "RPBE": [1.23, 1.23, 6.2, 8.4, 9.9], "log10_prefactor": 19.2}], "Al(N(CH3)2)3*": [{"step": "Al(N(CH3)2)3* → Al(N(CH3)2)2* + N(CH3)2*", "values": "as above"}, {"step": "Al(N(CH3)2)3* → Al(N(CH3)2)3(g)", "rev-vdW-DF2": [2.97, 2.97, -11.6, -6.3, -2.5], "r²SCAN+rVV10": [3.18, 3.18, -13.9, -8.1, -4.1], "optB88-vdW": [3.14, 3.14, -13.5, -7.8, -3.8], "RPBE": [1.1, 1.1, 8.3, 10.2, 11.5], "log10_prefactor": 19.8}], "H2*": [{"step": "H2* → 2 H*, with no saddle by assumption", "values": "as above"}, {"step": "H2* → H2(g)", "values": "as above"}, {"step": "H2* → 2 H*", "rev-vdW-DF2": [-1.2, 0.11, 10.2, 10.4, 10.5], "r²SCAN+rVV10": [-1.43, 0.03, 11.0, 11.0, 11.1], "optB88-vdW": [-1.09, 0.13, 10.0, 10.2, 10.3], "RPBE": [-1.04, 0.21, 9.1, 9.5, 9.8], "bonds_at_the_saddle": "H–H 0.77 Å", "log10_prefactor": 11.3}], "(Cp)*": [{"step": "(Cp)* → cyclo[CCHCHCHCH]* + H*", "rev-vdW-DF2": [0.39, 0.91, 4.9, 6.4, 7.4], "r²SCAN+rVV10": [0.38, 0.91, 4.8, 6.4, 7.4], "optB88-vdW": [0.37, 0.92, 4.7, 6.3, 7.3], "RPBE": [0.34, 0.85, 5.5, 6.9, 7.9], "bonds_at_the_saddle": "C–H 1.57 Å", "log10_prefactor": 14.4}], "CO*": [{"step": "CO* → CO(g)", "values": "as above"}, {"step": "CO* → C* + O*", "rev-vdW-DF2": [1.5, 2.81, -17.1, -12.0, -8.4], "r²SCAN+rVV10": [1.54, 3.0, -19.1, -13.7, -9.8], "optB88-vdW": [1.4, 2.82, -17.2, -12.1, -8.5], "RPBE": [2.09, 3.19, -21.1, -15.4, -11.3], "bonds_at_the_saddle": "C–O 1.79 Å", "log10_prefactor": 12.7}], "N(CH3)2*": [{"step": "N(CH3)2* → CH3NCH2* + H*", "values": "as above"}]}, "the_precursor_alone": {"about": "One dose and purge of the precursor on the clean face at 400 °C, in rev-vdW-DF2's simulation.", "gases_given_off_less_taken_up_per_nm2": {"CO(g)": 7.9, "H2(g)": 5.1, "IrCp(CO)2(g)": -3.9}, "left_on_each_nm2": {"CCHCHCC*": 2.3, "CCHCHCHC*": 1.6, "Ir*": 0.065}, "one_of_its_routes": "IrCp(CO)2(g) → Ir(s) + CCHCHCHC* + 2 CO(g) + H2(g)", "steps": [{"step": "IrCp(CO)2(g) → IrCp(CO)2*", "values": "as above"}, {"step": "IrCp(CO)2* → IrCp(CO)* + CO*", "values": "as above"}, {"step": "IrCp(CO)* → Ir(Cp)* + CO*", "values": "as above"}, {"step": "Ir(Cp)* → Ir(cyclo[CCHCHCHCH])* + H*", "values": "as above"}, {"step": "Ir(cyclo[CCHCHCHCH])* → Ir* + cyclo[CCHCHCHCH]*", "values": "as above"}, {"step": "cyclo[CCHCHCHCH]* → cyclo[CCCHCHCH]* + H*", "values": "as above"}, {"step": "cyclo[CCCHCHCH]* → CCHCHCHC*", "values": "as above"}, {"step": "CO* → CO(g)", "times": "2", "values": "as above"}, {"step": "2 H* → H2*, with no saddle by assumption", "values": "as above"}, {"step": "H2* → H2(g)", "values": "as above"}, {"step": "Ir* → Ir(s)", "values": "as above"}]}, "by_thermodynamics": {"about": "Each reactant's most favourable overall reaction by itself or with the film, whatever its rate, among the calculated solids and this network's gases, by rev-vdW-DF2's free energy at 300 °C.", "IrCp(CO)2": {"reaction": "4/3 IrAl(s) + IrCp(CO)2(g) → 2/3 Al2O3(s) + 7/3 Ir(s) + 23/4 C(s) + 5/4 CH4(g)", "electronic energy, and free energy at 200, 300 and 400 °C with each gas at 1 bar, in eV": {"rev-vdW-DF2": [-8.05, -7.51, -7.39, -7.27], "r²SCAN+rVV10": [-8.5, -7.96, -7.85, -7.73], "optB88-vdW": [-8.4, -7.86, -7.74, -7.62], "RPBE": [-5.38, -4.83, -4.72, -4.6]}, "agreement": "The functionals agree on the sign at 300 °C, where they differ by up to 3.13 eV, or 45% of its mean size."}, "Al(N(CH3)2)3": {"reaction": "4 IrAl(s) + [Al(N(CH3)2)3]2(g) → 6 AlN(s) + 4 Ir(s) + 3 C(s) + 9 CH4(g)", "electronic energy, and free energy at 200, 300 and 400 °C with each gas at 1 bar, in eV": {"rev-vdW-DF2": [-11.27, -16.69, -17.65, -18.59], "r²SCAN+rVV10": [-11.86, -17.29, -18.24, -19.18], "optB88-vdW": [-12.02, -17.44, -18.4, -19.34], "RPBE": [-10.54, -15.96, -16.92, -17.86]}, "agreement": "The functionals agree on the sign at 300 °C, where they differ by up to 1.48 eV, or 8% of its mean size."}, "H2": "none"}, "decomposition_in_the_gas": {"method": "Single points in Gaussian bases in our DFT code, on PBE0-D3(BJ) structures, for the single steps that a search with the learned potential OrbMol-v2 found likeliest. Saddles have transition-state theory's rates, and bonds that break without one a ceiling, from rejoining at every collision. The rates are for 10 Pa of the vapour in 100 Pa of N2, and are forward ones alone, so less is lost where the products rejoin. Surfaces, chains and routes of several steps aren't counted, and can be far faster. Against 5 measured rates of silanes' and aluminium alkyls' eliminations at high pressure, the rates were off by a mean factor of 18.1 in ωB97M-V, 19.8 in PBE0-D3(BJ) and 86.0 in r²SCAN-D4. As free-energy barriers, in ωB97M-V, 8 differences between them of over 0.2 eV (0.68 on average) were 29% off, and 100% had the right sign. So ωB97M-V missed our pass mark (tenfold, with differences under 50% off and 85% right in sign). No transition metal's rate was checked, nor the slowing at low pressure. These rates aren't in the simulation.", "IrCp(CO)2": {"fastest_at_400_°C": "IrCp(CO)2 → IrCp(CO) + CO", "doubts": ["Some of these results are doubtful; see the notes after them."], "log10 of a ceiling on the calculated channels' forward rate per second at 200, 300 and 400 °C": {"ωB97M-V": [-11.3, -6.1, -2.4], "PBE0-D3(BJ)": [-14.3, -8.5, -4.5], "r²SCAN-D4": [-14.4, -8.6, -4.6], "ωB97M(2)": [-14.0, -8.3, -4.4], "CCSD(T)": [-12.7, -7.2, -3.4]}, "notes_on_the_results": {"doubts": ["The fastest channel, IrCp(CO)2 → IrCp(CO) + CO, needs a change of spin, so its real rate may be lower by many powers of ten."]}}, "Al(N(CH3)2)3": {"fastest_at_400_°C": "Al(N(CH3)2)3 → AlH(N(CH3)2)2 + CH3NCH2", "doubts": ["These are the rates of the route through single Al(N(CH3)2)3 alone, and neither the vapour's rate nor a ceiling on it: at 300 °C it's mostly oligomers, which may decompose far faster by themselves.", "Some of these results are doubtful; see the notes after them."], "log10 of the calculated channels' forward rate per second at 200, 300 and 400 °C": {"ωB97M-V": [-10.5, -5.0, -1.2], "PBE0-D3(BJ)": [-9.6, -4.3, -0.5], "r²SCAN-D4": [-8.3, -3.2, 0.4], "ωB97M(2)": [-10.5, -5.0, -1.2], "CCSD(T)": [-10.8, -5.3, -1.4]}, "notes_on_the_results": {"doubts": ["The splitting of Al2(N(CH3)2)6 isn't counted as decomposition. In ωB97M-V, under 0.1% of the formula units in 10 Pa are single Al(N(CH3)2)3 at 100 °C, and 16.8% at 400 °C. The total lacks their reactions with each other, and the oligomers' own channels."]}}, "H2": {"fastest_at_400_°C": "H2 → 2 H", "log10 of a ceiling on the calculated channels' forward rate per second at 200, 300 and 400 °C": {"ωB97M-V": [-39.8, -31.6, -25.8], "PBE0-D3(BJ)": [-38.0, -30.1, -24.5], "r²SCAN-D4": [-39.4, -31.3, -25.6], "ωB97M(2)": [-39.8, -31.6, -25.8], "CCSD(T)": [-40.2, -31.9, -26.1]}}}}, "simulated_growth": {"about": "Simulated every 25 °C. Growth is the metal's atoms a nm² in the last cycle, and counts from 0.15. It's unlimited, as in chemical vapour deposition, if it's over 30 or if a dose of the precursor by itself still deposits over a quarter as much after 200 to 1,900 s of it, on the shared steps, which lack any traps or routes that this cycle's add. That deposit may then still be changing, by tenfold or more. What one reactant deposits otherwise is named at about that share, and etching is a net loss of the metal. Such rates assume an endless supply of gas. Self-limited growth needn't be saturated, since the cycle may clear the residues that stop a reactant by itself. A window is where growth is self-limited, the metal's share of the deposit is within 9 at.% of the film's, the precursor doesn't go on depositing with its residues, and no foreign solid is named. One is named only if it's favoured at the end of every dose (in unlimited growth, of the precursor's), among the elements and the incomplete set of compounds, nearly all binary, that were calculated. The face also has to hold over one atom a nm² of each of its foreign elements, even if only in whole ligands, so a solid may be favoured within a window too. Of several, the one that gains most for each of its atoms is named, though another may be more stable. Where the cycles swing, and no solid passes that test in all of them, one that passes it in over half of them is named. All four functionals put every checked deposition from a halide, a carbonyl or RuO4 too far uphill, by about half of its enthalpy's mean size, so a lack of growth, or etching, may be false even where they agree.", "doubt": "The precursor's carbon has no sink in the model's main runs, so any that stays shuts the face, and limits the growth by assumption. A lack of deposition by the precursor alone, or a window's upper end, is therefore no sign that it's stable. In the other limit, if its carbon can also become graphite with no barrier, which may be too easy, the precursor alone first goes on depositing at 475 °C in rev-vdW-DF2. Only bare C atoms and chains become graphite, so any other fragments can jam the face, and delay that by over 100 K. At 175, 275 and 375 °C in rev-vdW-DF2; 225 to 300 and 375 to 400 °C in r²SCAN+rVV10; 400 °C in optB88-vdW the cycles don't settle, but swing, and their mean is given. Such swings need the model's uniform layer, and may not be real. Whether rev-vdW-DF2 has a window rests on which adsorbates are assumed to crowd each other.", "rev-vdW-DF2": {"outcomes": {"50 to 100 °C": "no growth of IrAl, with solid Al2O3 favoured", "125 °C": "self-limited growth, with solid AlN favoured", "150 to 225 °C": "self-limited growth, with solid C favoured", "250 °C": "self-limited growth, with solid AlN favoured", "275 °C": "self-limited growth, with solid C favoured", "300 to 325 °C": "self-limited growth", "350 to 425 °C": "self-limited growth, with solid C favoured", "450 °C": "self-limited growth, off the film's composition, with solid C favoured", "475 to 600 °C": "self-limited growth", "625 to 650 °C": "growth; the co-reactant by itself, from the clean face, goes on depositing its own metal"}, "°C": [100, 150, 200, 250, 300, 350, 400], "Ir in a cycle": [0.016, 0.34, 1.2, 3.8, 2.8, 3.1, 5.7], "Al in a cycle": [0.016, 0.34, 1.2, 3.8, 2.4, 3.1, 7.0], "Ir from the precursor alone, with no sink for its carbon": [0.0068, 0.026, 0, 0, 0, 0, 0], "Ir from the precursor alone, if its residues can form solids, and its carbon graphite, with no barrier": [0.0068, 0.026, 0, 0, 0, 0, 0], "still_changing_in_the_last_cycle": "150 °C", "where_the_layer_swings_from_cycle_to_cycle_so_that_the_last_ones'_mean_is_given": "175, 250 to 275, 375 and 425 to 475 °C", "C left in broken ligands by its first dose": [6.7, 7.5, 14, 20, 20, 20, 20], "at_100_°C_where_the_cycles_give_no_growth": {"left_on_each_nm2": {"H*": 5.9, "Al(N(CH3)2)*": 4.4, "Ir(Cp)*": 1.8, "IrCp(CO)*": 1.0}, "most_limiting_step": "Ir(CO)* → Ir* + CO*, in the dose and purge of H2. Its barrier on the bare face is 0.66 eV. Made ten times faster both ways, it raises the growth a few cycles later from 0.015 to 0.033, the most of 14 tried that pile up no residue. Over the last 20 of 200 more cycles the mean growth is 0.03 with that haste, and 0.014 without. It makes a bare adatom, which real growth may not need."}}, "r²SCAN+rVV10": {"outcomes": {"50 °C": "no growth of IrAl", "75 to 125 °C": "no growth of IrAl, with solid Al2O3 favoured", "150 °C": "no growth of IrAl, with solid AlN favoured", "175 °C": "self-limited growth, with solid C favoured", "200 °C": "self-limited growth, off the film's composition, with solid C favoured", "225 °C": "self-limited growth, with solid C favoured", "250 °C": "self-limited growth, with solid AlN favoured", "275 to 325 °C": "self-limited growth, with solid C favoured", "350 to 650 °C": "self-limited growth"}, "°C": [100, 150, 200, 250, 300, 350, 400], "Ir in a cycle": [0, 0.0083, 1.8, 2.6, 3.4, 3.9, 3.3], "Al in a cycle": [0, 0.0074, 0.66, 2.6, 3.4, 3.9, 3.3], "Ir from the precursor alone, with no sink for its carbon": [0, 0, 0.028, 0, 0, 0, 0], "Ir from the precursor alone, if its residues can form solids, and its carbon graphite, with no barrier": [0, 0, 0.028, 0, 0, 0, 0], "still_changing_in_the_last_cycle": "150 to 175 °C", "earlier_cycles_that_did_grow_where_the_last_doesn't,_if_ten_or_more": {"150 °C": 23}, "where_the_layer_swings_from_cycle_to_cycle_so_that_the_last_ones'_mean_is_given": "200 to 325 and 375 to 450 °C", "C left in broken ligands by its first dose": [4.0, 6.2, 10, 15, 20, 20, 20], "at_150_°C_where_the_cycles_give_no_growth": {"left_on_each_nm2": {"H*": 12, "Al(N(CH3)2)*": 4.2, "Ir(Cp)*": 2.9, "CN*": 0.95}, "most_limiting_step": "AlH2(N(CH3)2)* → AlH2* + N(CH3)2*, in the dose and purge of H2. Its barrier on the bare face is 1.09 eV. Made ten times faster both ways, it raises the growth a few cycles later from 0.0019 to 0.25, the most of 3 tried that pile up no residue. Over the last 20 of 200 more cycles the mean growth is 0.14 with that haste, and 0.00024 without."}}, "optB88-vdW": {"outcomes": {"50 to 75 °C": "no growth of IrAl, with solid Al2O3 favoured", "100 to 125 °C": "no growth of IrAl, with solid AlN favoured", "150 °C": "self-limited growth, off the film's composition, with solid C favoured", "175 to 225 °C": "self-limited growth, with solid C favoured", "250 °C": "self-limited growth, off the film's composition, with solid C favoured", "275 to 300 °C": "self-limited growth, off the film's composition", "325 to 350 °C": "self-limited growth, off the film's composition, with solid C favoured", "375 to 425 °C": "self-limited growth, with solid C favoured", "450 to 500 °C": "self-limited growth", "525 to 650 °C": "growth; the co-reactant by itself, from the clean face, goes on depositing its own metal"}, "°C": [100, 150, 200, 250, 300, 350, 400], "Ir in a cycle": [0, 0.37, 1.2, 2.7, 2.8, 3.2, 5.0], "Al in a cycle": [0, 0.23, 1.2, 1.8, 1.8, 2.0, 5.0], "Ir from the precursor alone, with no sink for its carbon": [0.009, 0.011, 0, 0, 0, 0, 0], "Ir from the precursor alone, if its residues can form solids, and its carbon graphite, with no barrier": [0.009, 0.011, 0, 0, 0, 0, 0], "where_the_layer_swings_from_cycle_to_cycle_so_that_the_last_ones'_mean_is_given": "150 and 400 to 425 °C", "C left in broken ligands by its first dose": [3.5, 3.7, 16, 20, 20, 20, 20], "at_125_°C_where_the_cycles_give_no_growth": {"left_on_each_nm2": {"Ir(Cp)*": 3.6, "Al(N(CH3)2)*": 2.3, "H*": 1.6, "Al(Cp)*": 1.5}, "most_limiting_step": "Ir(cyclo[CCHCHCHCH])* → Ir* + cyclo[CCHCHCHCH]*, in the dose and purge of Al(N(CH3)2)3. Its barrier on the bare face is 1.19 eV. Made ten times faster both ways, it raises the growth a few cycles later from 0.038 to 0.11, the most of 15 tried that pile up no residue. Over the last 20 of 200 more cycles the mean growth is 0.1 with that haste, and 0.037 without. It makes a bare adatom, which real growth may not need."}}, "RPBE": {"outcomes": {"50 to 175 °C": "no growth of IrAl", "200 °C": "no growth of IrAl, with solid C favoured", "225 to 325 °C": "self-limited growth, off the film's composition, with solid C favoured", "350 to 450 °C": "self-limited growth, with solid C favoured", "475 °C": "self-limited growth, off the film's composition, with solid C favoured", "500 to 650 °C": "self-limited growth, off the film's composition"}, "°C": [100, 150, 200, 250, 300, 350, 400], "Ir in a cycle": [0, 0, 0.13, 0.32, 0.32, 0.24, 0.33], "Al in a cycle": [0, 0, 0, 0, 0.024, 0.24, 0.33], "Ir from the precursor alone, with no sink for its carbon": [0, 0, 0.028, 0, 0, 0, 0], "Ir from the precursor alone, if its residues can form solids, and its carbon graphite, with no barrier": [0, 0, 0.028, 0, 0, 0, 0.068], "C left in broken ligands by its first dose": [0, 0.1, 1.2, 7.5, 12, 12, 12], "at_200_°C_where_the_cycles_give_no_growth": {"left_on_each_nm2": {"Al(Cp)*": 2.7, "Ir(Cp)*": 1.1, "CCHCHCHC*": 0.92, "Ir(cyclo[CCHCHCHCH])*": 0.12}, "most_limiting_step": "Ir(cyclo[CCHCHCHCH])* → Ir* + cyclo[CCHCHCHCH]*, in the dose and purge of Al(N(CH3)2)3. Its barrier on the bare face is 1.43 eV. Made ten times faster both ways, it raises the growth a few cycles later from 0.13 to 0.23, the most of 12 tried that pile up no residue. Over the last 20 of 200 more cycles the mean growth is 0.22 with that haste, and 0.13 without. It makes a bare adatom, which real growth may not need."}}, "rev-vdW-DF2, if every adsorbate crowds every other": {"50 to 175 °C": "no growth of IrAl", "200 to 650 °C": "self-limited growth, off the film's composition"}}, "one_simulated_cycle": {"about": "Cycle 17 of rev-vdW-DF2's simulation at 325 °C, on each nm². Only the largest amounts are given.", "doses": [{"dose": "IrCp(CO)2", "gases_given_off_less_taken_up": {"CO(g)": 5.5, "IrCp(CO)2(g)": -2.8, "H2(g)": 2.2}, "left_after_its_purge": {"CCHCHCHC*": 3.7, "Al(Cp)*": 0.61, "CCHCHCC*": 0.22}, "change_in_solids": {"Ir(s)": 2.7, "IrAl(s)": 0.041}}, {"dose": "Al(N(CH3)2)3", "gases_given_off_less_taken_up": {"CH3NCH2(g)": 4.6, "H2(g)": 2.4, "[Al(N(CH3)2)3]2(g)": -1.6, "Al(N(CH3)2)2Cp(g)": 0.61, "Al(N(CH3)2)3(g)": -0.12}, "left_after_its_purge": {"CCHCHCHC*": 3.6, "Al(N(CH3)2)*": 2.4, "Al(N(CH3)2)2*": 0.95, "CCHCHCC*": 0.34}, "change_in_solids": {}}, {"dose": "H2", "gases_given_off_less_taken_up": {"CH3NCH2(g)": 2.4, "CpH(g)": 2.1, "CH4(g)": 2.0, "HCN(g)": 1.9, "H2(g)": -1.4, "C2H4(g)": 0.043, "CH2NH(g)": 0.029}, "left_after_its_purge": {"CCHCHCHC*": 1.7, "Al*": 0.65, "CCHCHCC*": 0.059}, "change_in_solids": {"IrAl(s)": 2.7, "Ir(s)": -2.7}}]}, "simulated_window_up_to_400_°C": {"rev-vdW-DF2": "300 to 325 °C", "r²SCAN+rVV10": "350 to 400 °C", "optB88-vdW": "none", "RPBE": "none", "agreement": "The functionals disagree on whether there is one.", "rev-vdW-DF2, if every adsorbate crowds every other": "none", "what the precursor's own deposition leaves of each window if its carbon can also become graphite with no barrier": {"rev-vdW-DF2": "300 to 325 °C", "r²SCAN+rVV10": "350 to 400 °C"}, "caveat": "Within rev-vdW-DF2's window, a long dose of the precursor by itself favours solid C. It might go on decomposing on that solid, which the model can't show, so a real window may end far lower.", "solids_within_a_cycle": "At 325 °C rev-vdW-DF2 favours solid C after IrCp(CO)2, by 1.54 eV an atom; and C after Al(N(CH3)2)3, by 1.66 eV an atom. The model keeps such atoms on top, for another dose to remove, so a real film may be less pure, or that solid.", "self-limited growth, without the window's other conditions": {"rev-vdW-DF2": "125 to 400 °C", "r²SCAN+rVV10": "175 to 400 °C", "optB88-vdW": "150 to 400 °C", "RPBE": "225 to 400 °C"}}}